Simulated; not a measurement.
{"series": "Substitutes for Cd, and its vacancy, at the Frank partial of interstitial type (Te core) in CdTe", "what_changes": "the defect", "about": "These values are gathered from the members' own records, and the series may have further members that aren't given here. A pair of members is compared in the methods that have both. The methods disagree on it if two put it in opposite orders, each by more than any stated margin, and it's otherwise too close to tell if one is within that margin. Signs are counted likewise. A percentage is null where the mean size is within the margin. Agreement between methods doesn't show that they're right.", "quantities": [{"quantity": "the binding energy at the best place found, with the Fermi level at mid-gap unless a note says otherwise, in eV (positive for attraction)", "methods_and_checks": ["Plane-wave PAW DFT, on periodic arrays of dislocations 1 to 4 nm apart. r²SCAN relaxed the structures, and the other methods are single points. This kind of calculation missed its small check against measurements. In Si, r²SCAN binds neutral O 44% and neutral B 90% more strongly than measured, and neutral Au 53% more weakly, though measurements average over sites. A weaker check of sites, mostly against images of nitride alloys, passed with 9 of 10: in eight cases in GaN, AlN and diamond (four from one experiment) r²SCAN puts the solute on the observed side of the core, as its size alone would, and in GaN it picks the dislocation that gathers more Al, but not the one that gathers more Mg. Binding energies in other hosts, and the charge levels, are unchecked."], "members": [{"member": "vacancy", "note": "Its charge is 0 at the core and −2 in the perfect crystal. Its record lists doubts.", "r²SCAN": 1.04, "HSE06": 1.3, "dielectric-dependent r²SCAN hybrid": 1.1}, {"member": "Li", "note": "Its charge is −1 at the core and −1 in the perfect crystal. Its record lists doubts.", "r²SCAN": 0.26, "HSE06": 0.27, "dielectric-dependent r²SCAN hybrid": 0.29}, {"member": "Na", "note": "Its charge is −1 at the core and −1 in the perfect crystal. Its record lists doubts.", "r²SCAN": 0.55, "HSE06": 0.57, "dielectric-dependent r²SCAN hybrid": 0.59}, {"member": "Mg", "r²SCAN": 0.03, "HSE06": 0.04, "dielectric-dependent r²SCAN hybrid": 0.03}, {"member": "Al", "note": "Its charge is +1 at the core and +1 in the perfect crystal. Its record lists doubts.", "r²SCAN": 0.39, "HSE06": 0.41, "dielectric-dependent r²SCAN hybrid": 0.41}, {"member": "Fe", "r²SCAN": 0.32, "HSE06": 0.14, "dielectric-dependent r²SCAN hybrid": 0.19}, {"member": "Cu", "note": "Its charge is −1 at the core and −1 in the perfect crystal. Its record lists doubts.", "r²SCAN": 0.17, "HSE06": 0.14, "dielectric-dependent r²SCAN hybrid": 0.17}, {"member": "Zn", "r²SCAN": 0.2, "HSE06": 0.19, "dielectric-dependent r²SCAN hybrid": 0.2}, {"member": "Ag", "note": "Its charge is −1 at the core and −1 in the perfect crystal. Its record lists doubts.", "r²SCAN": 0.28, "HSE06": 0.3, "dielectric-dependent r²SCAN hybrid": 0.3}, {"member": "In", "note": "Its charge is +1 at the core and +1 in the perfect crystal. Its record lists doubts.", "r²SCAN": 0.26, "HSE06": 0.28, "dielectric-dependent r²SCAN hybrid": 0.28}, {"member": "Sn", "note": "Its charge is 0 at the core and +1 in the perfect crystal.", "r²SCAN": 0.93, "HSE06": 0.88, "dielectric-dependent r²SCAN hybrid": 0.95}, {"member": "Hg", "r²SCAN": 0.39, "HSE06": 0.34, "dielectric-dependent r²SCAN hybrid": 0.39}], "agreement": {"margin": 0.03, "all methods": {"on_each_member's_sign": {"agree": 11, "disagree": 0, "too_close_to_tell": 1}, "on_each_pair's_order": {"agree": 56, "disagree": 4, "too_close_to_tell": 6}}, "HSE06 against r²SCAN": {"on_each_member's_sign": {"agree": 11, "disagree": 0, "too_close_to_tell": 1}, "on_each_pair's_order": {"agree": 56, "disagree": 4, "too_close_to_tell": 6}, "mean_difference": 0.00333, "mean_absolute_difference_as_percent_of_the_mean_size": 14.1, "mean_absolute_difference_in_changes_between_members_as_percent_of_their_mean_size": 29.3}, "dielectric-dependent r²SCAN hybrid against r²SCAN": {"on_each_member's_sign": {"agree": 11, "disagree": 0, "too_close_to_tell": 1}, "on_each_pair's_order": {"agree": 56, "disagree": 3, "too_close_to_tell": 7}, "mean_difference": 0.00667, "mean_absolute_difference_as_percent_of_the_mean_size": 7.1, "mean_absolute_difference_in_changes_between_members_as_percent_of_their_mean_size": 13.1}}}]}